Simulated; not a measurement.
{"material": "RuO₂ on Si(110)", "family": "metallic compounds on silicon and germanium", "design": {"semiconductor": "Si", "face": "(110)", "contact": "RuO2"}, "name": "RuO₂ on Si(110)", "semiconductor": "Si", "semiconductor_face": "(110)", "contact": "RuO2", "contact_structure": "rutile type", "contact_space_group": "P4_2/mnm", "spin": "none, so any magnetic order is left out", "terminating_element": null, "segregated_element": null, "method": "Periodic cells of alternating semiconductor and contact, each with two interfaces and its own orientation of the contact, which takes the strain. The learned potential PET-MAD chose each cell's endings and arrangement. Our DFT code then relaxed all but the semiconductor's middle in r²SCAN (PAW, 480 eV). A barrier joins r²SCAN's Fermi level to the bulk's HSE06 band edges through the electrostatic potential in that middle, with spin–orbit coupling in the valence edge. It and the interface energy are means of the cell's two interfaces. The interface energy is against the bulk semiconductor and the strained contact, whose strain energy is the learned potential's, at the chemical potentials given, which are in the middle of any range that is left free, and against the pure element for any added atoms. That with no reservoir has each cell at the potentials that favour it least, of those that the two crystals allow. A relaxation has settled once its forces are under 0.12 eV/Å and the next step promises under 0.03 eV, or once they are under 0.35 eV/Å and two steps have gained under 0.03 eV.", "check_against_measurements": {"summary": "This method failed its comparison with measurements on such contacts. Against published barriers of 12 compound contacts on Si and Ge, half of them sputtered nitrides and most with one reading, it was 0.30 eV off (root mean square). The difference between two contacts was 0.36 eV off, which is worse than the 0.26 eV of predicting none, and had the right sign in only 7 of 18 pairs that differ by 0.2 eV or more. Three of the nitrides, including the worst miss, had an amorphous layer at the interface, which the calculation lacks, but it fails without them too. SiGe and interface energies are unchecked. So these values are this method's, and aren't known to be a real contact's.", "properties": {}}, "notes": ["every interface is clean and at 0 K; the search lets the outer 3 to 4 Å of each crystal mix, which for a reactive metal can take up most or all of the contact, as that may be only 11 Å thick", "the search is short and can miss the lowest arrangement, and the barriers have no image lowering or band bending", "the k-mesh is shifted to leave out the zone's centre, so states at a band's very edge aren't sampled; a negative barrier means that the Fermi level lies in the band, and its size is rough", "VASP supplied the band edges' small steps from the k-mesh to the true extrema, and the spin–orbit shift"], "caution": "Some of these results are doubtful; see the notes after them.", "electron_barrier_eV": -0.08, "hole_barrier_eV": 1.2, "hse06_band_gap_eV": 1.12, "interface_energy_J_per_m2": -5.55, "interface_energy_with_no_reservoir_J_per_m2": -3.85, "values_are": "means over the cells", "cells_without_a_result": 0, "barrier_standard_error_eV": 0.14, "barrier_standard_error_is": "from the 0.14 eV by which such a contact's cells usually scatter", "chemical_potentials_against_the_elements_eV": {"Si": 0.0, "Ru": -1.77, "O": -0.89}, "cells": [{"contact_face": "(100)", "contact_strains_percent": [1.1, -0.9], "area_angstrom2": 41.8, "formula": "O46Ru18Si56", "electron_barrier_eV": -0.08, "hole_barrier_eV": 1.2, "interface_energy_J_per_m2": -5.55, "rough_electron_barriers_at_the_semiconductors_upper_and_lower_faces_from_the_field_in_its_middle_eV": [0.02, -0.18], "k_mesh": [6, 4, 1], "largest_force_eV_per_angstrom": 0.093, "relaxation_settled": true, "thickest_mixed_layer_angstrom": 2.5, "contact_atoms": 64, "contact_atoms_over_3.6_angstrom_from_the_semiconductors": 36, "structure_from_the_learned_potential": {"lattice_angstrom": [[0.0, 5.44, 0.0], [-7.693, 0.0, 0.0], [-1.369, -0.915, 41.724]], "species": ["O", "O", "O", "O", "O", "O", "Ru", "Ru", "Ru", "O", "O", "O", "O", "O", "O", "Si", "Si", "Si", "Si", "O", "O", "Si", "Si", "Si", "Si", "Si", "Si", "Si", "Si", "Si", "Si", "Si", "Si", "Si", "Si", "Si", "Si", "Si", "Si", "Si", "Si", "Si", "Si", "Si", "Si", "Si", "Si", "Si", "Si", "Si", "Si", "Si", "Si", "Si", "Si", "Si", "Si", "Si", "Si", "Si", "Si", "Si", "Si", "Si", "Si", "Si", "Si", "Si", "O", "Si", "O", "Si", "Si", "Si", "O", "Si", "O", "O", "O", "O", "O", "Ru", "Ru", "Ru", "O", "O", "O", "O", "O", "O", "Ru", "Ru", "Ru", "O", "O", "O", "O", "O", "O", "Ru", "Ru", "Ru", "O", "O", "O", "O", "O", "O", "Ru", "Ru", "Ru", "O", "O", "O", "O", "O", "O", "Ru", "Ru", "Ru"], "cartesian_positions_angstrom": [[-2.068, 5.233, -15.818], [-4.645, 3.394, -15.786], [-7.234, 1.573, -15.717], [-7.206, 4.296, -15.218], [-4.667, 0.659, -15.209], [-2.102, 2.51, -15.184], [-2.854, 0.825, -14.467], [-5.397, 4.448, -14.438], [-0.306, 2.707, -14.397], [-3.478, 4.469, -13.59], [-6.093, 2.758, -13.458], [-0.957, 4.169, -12.676], [-6.32, 0.238, -12.668], [-1.122, 1.214, -12.584], [-3.885, 1.382, -12.528], [-5.5, 1.693, -12.452], [-2.629, 4.001, -12.329], [-0.119, -0.034, -11.998], [-2.455, 1.89, -11.746], [-3.219, 4.656, -10.958], [-5.761, 2.204, -10.936], [-0.028, 0.082, -9.642], [-5.719, 1.284, -9.531], [-3.728, 5.382, -9.523], [-1.964, 1.42, -9.491], [-7.676, 4.07, -7.758], [-5.759, 2.697, -7.669], [-3.858, 4.052, -7.632], [-1.92, 2.782, -7.626], [-5.78, 1.354, -5.75], [-1.905, 1.352, -5.762], [-3.848, 0.021, -5.755], [0.01, -0.016, -5.797], [-3.846, 4.08, -3.846], [0.0, 4.08, -3.846], [-1.923, 2.72, -3.846], [-5.77, 2.72, -3.846], [-1.923, 1.36, -1.923], [-5.77, 1.36, -1.923], [0.0, 0.0, -1.923], [-3.846, 0.0, -1.923], [0.0, 4.08, 0.0], [-3.846, 4.08, 0.0], [-5.77, 2.72, 0.0], [-1.923, 2.72, 0.0], [-5.77, 1.36, 1.923], [-1.923, 1.36, 1.923], [-3.846, 0.0, 1.923], [0.0, 0.0, 1.923], [-3.846, 4.08, 3.846], [0.0, 4.08, 3.846], [-1.923, 2.72, 3.846], [-5.77, 2.72, 3.846], [-1.93, 1.349, 5.78], [-5.768, 1.362, 5.755], [-0.005, 0.001, 5.768], [-3.848, -0.004, 5.776], [-5.766, 2.747, 7.657], [-0.042, 4.052, 7.671], [-3.815, 4.085, 7.715], [-1.937, 2.695, 7.718], [-5.793, 1.184, 9.393], [-0.088, 0.007, 9.556], [-3.782, 0.015, 9.646], [-1.924, 1.479, 9.752], [-6.09, 2.342, 11.307], [-7.518, 4.111, 11.436], [-3.61, 4.256, 11.663], [-4.654, 3.0, 11.796], [-1.762, 2.834, 11.79], [-6.789, 4.846, 12.803], [-6.477, 1.817, 13.502], [-4.021, 5.348, 13.722], [-1.774, 1.793, 13.998], [-5.037, 1.176, 14.142], [-6.464, 3.958, 14.182], [-0.206, 1.372, 14.283], [-2.555, 0.34, 14.335], [-4.838, 4.178, 14.579], [-2.39, 2.849, 15.032], [-7.424, 4.474, 15.342], [-4.224, 2.702, 16.115], [-1.644, 4.451, 16.149], [-6.802, 0.827, 16.209], [-6.015, 2.494, 16.922], [-3.435, 4.284, 16.949], [-0.912, 0.633, 16.96], [-3.463, 1.55, 17.43], [-0.892, 3.375, 17.487], [-5.994, 5.225, 17.539], [-6.798, 3.592, 18.351], [-4.229, 5.402, 18.355], [-1.682, 1.782, 18.342], [-7.586, 1.977, 19.206], [-5.02, 3.788, 19.222], [-2.448, 0.168, 19.213], [-7.583, 4.696, 19.749], [-5.009, 1.073, 19.744], [-2.46, 2.884, 19.737], [-1.668, 4.495, 20.601], [-6.798, 0.867, 20.598], [-4.233, 2.679, 20.606], [-6.014, 2.475, 21.46], [-3.446, 4.293, 21.46], [-0.88, 0.665, 21.458], [-0.885, 3.386, 21.988], [-6.014, 5.198, 21.985], [-3.449, 1.571, 21.989], [-6.798, 3.589, 22.844], [-4.234, 5.4, 22.844], [-1.666, 1.772, 22.841], [-7.587, 1.978, 23.707], [-5.017, 3.787, 23.69], [-2.447, 0.166, 23.7], [-7.574, 4.699, 24.242], [-5.022, 1.062, 24.242], [-2.449, 2.878, 24.23], [-1.671, 4.5, 25.091], [-6.809, 0.879, 25.105], [-4.234, 2.684, 25.09]]}, "structure_relaxed_in_r2scan": {"lattice_angstrom": [[0.0, 5.44, 0.0], [-7.693, 0.0, 0.0], [-1.357, -0.904, 41.778]], "species": ["O", "O", "O", "O", "O", "O", "Ru", "Ru", "Ru", "O", "O", "O", "O", "O", "O", "Si", "Si", "Si", "Si", "O", "O", "Si", "Si", "Si", "Si", "Si", "Si", "Si", "Si", "Si", "Si", "Si", "Si", "Si", "Si", "Si", "Si", "Si", "Si", "Si", "Si", "Si", "Si", "Si", "Si", "Si", "Si", "Si", "Si", "Si", "Si", "Si", "Si", "Si", "Si", "Si", "Si", "Si", "Si", "Si", "Si", "Si", "Si", "Si", "Si", "Si", "Si", "Si", "O", "Si", "O", "Si", "Si", "Si", "O", "Si", "O", "O", "O", "O", "O", "Ru", "Ru", "Ru", "O", "O", "O", "O", "O", "O", "Ru", "Ru", "Ru", "O", "O", "O", "O", "O", "O", "Ru", "Ru", "Ru", "O", "O", "O", "O", "O", "O", "Ru", "Ru", "Ru", "O", "O", "O", "O", "O", "O", "Ru", "Ru", "Ru"], "cartesian_positions_angstrom": [[-2.085, 5.228, -15.86], [-4.667, 3.405, -15.836], [-7.243, 1.573, -15.767], [-7.229, 4.308, -15.25], [-4.699, 0.68, -15.239], [-2.116, 2.513, -15.256], [-2.859, 0.844, -14.533], [-5.414, 4.452, -14.482], [-0.322, 2.689, -14.438], [-3.5, 4.468, -13.596], [-6.103, 2.769, -13.456], [-0.973, 4.197, -12.676], [-6.315, 0.248, -12.658], [-1.084, 1.247, -12.493], [-3.88, 1.394, -12.534], [-5.497, 1.705, -12.463], [-2.64, 4.004, -12.353], [-0.115, -0.032, -11.994], [-2.454, 1.893, -11.752], [-3.22, 4.665, -10.962], [-5.746, 2.214, -10.933], [-0.03, 0.068, -9.635], [-5.715, 1.274, -9.555], [-3.731, 5.38, -9.543], [-1.963, 1.404, -9.476], [-7.659, 4.059, -7.759], [-5.746, 2.674, -7.676], [-3.862, 4.05, -7.646], [-1.917, 2.777, -7.628], [-5.777, 1.349, -5.749], [-1.902, 1.348, -5.763], [-3.847, 0.015, -5.763], [0.014, -0.024, -5.801], [-3.846, 4.08, -3.846], [0.0, 4.08, -3.846], [-1.923, 2.72, -3.846], [-5.77, 2.72, -3.846], [-1.923, 1.36, -1.923], [-5.77, 1.36, -1.923], [0.0, 0.0, -1.923], [-3.846, 0.0, -1.923], [0.0, 4.08, 0.0], [-3.846, 4.08, 0.0], [-5.77, 2.72, 0.0], [-1.923, 2.72, 0.0], [-5.77, 1.36, 1.923], [-1.923, 1.36, 1.923], [-3.846, 0.0, 1.923], [0.0, 0.0, 1.923], [-3.846, 4.08, 3.846], [0.0, 4.08, 3.846], [-1.923, 2.72, 3.846], [-5.77, 2.72, 3.846], [-1.932, 1.342, 5.774], [-5.766, 1.367, 5.755], [-0.001, -0.004, 5.772], [-3.85, -0.012, 5.781], [-5.76, 2.741, 7.662], [-0.045, 4.04, 7.672], [-3.807, 4.082, 7.721], [-1.935, 2.682, 7.713], [-5.794, 1.17, 9.388], [-0.088, -0.012, 9.561], [-3.774, 0.01, 9.653], [-1.908, 1.478, 9.753], [-6.103, 2.336, 11.291], [-7.523, 4.103, 11.451], [-3.617, 4.224, 11.656], [-4.646, 2.96, 11.734], [-1.767, 2.819, 11.798], [-6.799, 4.842, 12.802], [-6.465, 1.773, 13.496], [-4.004, 5.316, 13.712], [-1.773, 1.785, 14.015], [-4.986, 1.169, 13.98], [-6.462, 3.934, 14.197], [-0.198, 1.385, 14.276], [-2.54, 0.322, 14.32], [-4.843, 4.194, 14.584], [-2.381, 2.851, 15.03], [-7.427, 4.467, 15.334], [-4.227, 2.706, 16.166], [-1.644, 4.468, 16.18], [-6.79, 0.851, 16.238], [-6.021, 2.511, 16.981], [-3.443, 4.331, 16.966], [-0.934, 0.676, 16.96], [-3.462, 1.576, 17.478], [-0.9, 3.4, 17.529], [-5.997, 5.232, 17.556], [-6.806, 3.605, 18.385], [-4.231, 5.417, 18.373], [-1.687, 1.798, 18.374], [-7.583, 1.979, 19.227], [-5.012, 3.79, 19.234], [-2.444, 0.167, 19.231], [-7.578, 4.699, 19.769], [-5.005, 1.076, 19.757], [-2.455, 2.885, 19.76], [-1.665, 4.502, 20.626], [-6.793, 0.877, 20.624], [-4.229, 2.686, 20.627], [-6.021, 2.5, 21.474], [-3.456, 4.313, 21.478], [-0.89, 0.684, 21.474], [-0.892, 3.406, 22.009], [-6.02, 5.221, 22.008], [-3.455, 1.59, 22.011], [-6.796, 3.596, 22.858], [-4.229, 5.408, 22.859], [-1.664, 1.777, 22.858], [-7.582, 1.975, 23.724], [-5.011, 3.789, 23.709], [-2.44, 0.166, 23.727], [-7.574, 4.697, 24.262], [-5.02, 1.064, 24.259], [-2.444, 2.879, 24.253], [-1.671, 4.508, 25.116], [-6.815, 0.891, 25.114], [-4.242, 2.695, 25.096]]}}], "notes_on_the_results": {"notes": ["at electron barriers under 0.11 eV the Fermi level is inside r²SCAN's own conduction band, whose electrons may hold the barrier up", "in its cell the two crystals have mixed, so the interface isn't abrupt: the barrier there is that of the mixed layer found, and not of the contact's own crystal and face, and the interface energy includes the heat of that reaction, as far as this thin cell and short search let it go", "the search could add or remove atoms at the chemical potentials given, as if from a reservoir, and the interface energy includes what that gained; had the two crystals been their only source, with pure elements left over, the same cells would give −3.85 J/m², or less if those elements reacted in turn"]}, "run_times": ["structure search with the learned potential PET-MAD, 2 runs (120 to 172 atoms): 471 to 1,335 s each on 16 vCPUs (AMD EPYC).", "r²SCAN relaxation in our DFT code (120 atoms): 198 s on 16 vCPUs (AMD EPYC).", "r²SCAN single point in our DFT code (120 atoms): 683 s on 16 vCPUs (Intel Xeon)."]}